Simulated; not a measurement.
{"material": "amorphous SiO₂/largely crystalline HfO₂ with an oxide layer of 50% In and 50% Zr", "family": "dipole layers between amorphous silica and largely crystalline hafnia", "design": {"dopant": "Zr", "codopant": "In", "share": 50}, "added_cations_1e14_per_cm2": {"In": 3.63, "Zr": 3.63}, "method": "Learned potentials made this structure. NEP89 quenched the two films, and PET-MAD relaxed them, and then, with every mass set to 25 u, melted the middle of the stack at 5000 K, held it at 3200 K for 4.5 ps, cooled it to 1400 K in 9 ps and then to 100 K, and relaxed it. r²SCAN at 500 eV (PAW, Γ point, dipole correction) then relaxed it for up to 12 steps, towards 0.12 eV/Å. Atoms tagged 0 stayed where the potentials put them, and those tagged 2 moved as one body. The undoped stacks' and crystalline oxides' values were calculated beforehand in the DFT code, with the same PAW files. A threshold shift is the vacuum step of a blank, which is the same stack with a layer of HfO₂, less this stack's.", "check_against_measurements": "This method missed its check: for six elements, differences between mean shifts were 0.32 V off, where 0.25 was allowed and predicting no change gives 0.44. That supports a large change's direction, and not its size. The other quantities are unchecked. No measured shift was compared for In. No measured shift was compared for Zr.", "limits": "There is no silicon channel, gate metal or fixed charge, and the layer was put at the interface by hand. The potentials have no explicit long-range electrostatics. PET-MAD's energies favour large dipoles more than r²SCAN's do, so it probably exaggerates differences between layers. The slab's free faces can set its gap. The melt's height is fixed by an assumed volume for each oxide, which the added thickness mostly repeats.", "note": "This is one small glass. Its step scatters from glass to glass by 0.6 to 1.2 V, depending on the layer, so only the mean of many is a prediction. A state's shares are as the DFT code divides it among the atoms, and another division would give other shares.", "zero_of_the_shifts": "The blank only adds HfO₂ to HfO₂, which should shift nothing, yet its vacuum step lies 0.26 ± 0.05 V from that of the stack with no layer, for an unknown cause. So the zero of these shifts is unsure by about that much, and those from the blank were mostly more negative than the measured ones. This layer's mean shift is negative from the blank and positive from the stack with no layer, so the calculation doesn't show which way it moves a threshold.", "threshold_shift_of_all_cells_V": {"mean": -0.121, "standard_error": 0.066, "cells": 128, "mean_from_the_stack_with_no_layer": 0.144}, "r2SCAN": {"vacuum_step_hafnia_less_silica_eV": -1.334, "slab_gap_eV": 3.504, "highest_filled_state_shares": {"O": 0.95, "Si": 0.0, "Hf": 0.05, "In": 0.0, "Zr": 0.0}, "lowest_empty_state_shares": {"O": 0.53, "Si": 0.06, "Hf": 0.06, "In": 0.28, "Zr": 0.08}, "threshold_shift_V": -0.61, "largest_force_left_eV_per_angstrom": 0.107, "dopants": {"In": {"effective_coordination_number": 4.97, "oxygen_bond_angstrom": 2.125, "share_of_its_oxygens_on_Si": 0.37, "share_of_its_oxygens_on_Hf": 0.63}, "Zr": {"effective_coordination_number": 5.01, "oxygen_bond_angstrom": 2.056, "share_of_its_oxygens_on_Si": 0.45, "share_of_its_oxygens_on_Hf": 0.75}}, "Si_O_Si_bridges": 41, "oxygens_on_one_Si": 14, "O_O_bonds": 0}, "structure_from_the_learned_potentials": {"cell_angstrom": [10.5, 10.5, 29.0], "elements": "O O O O O Si Si O Si Si Si Si O O O O O O Si O O O Si O Si Si O Si Si O O O O O O Si O O O O Si O O O O Si Si Si O O O Si Si Si O O O O O O O Si O O O Si O O Si Si O O Hf Hf O Hf Hf O Hf O O O O O Hf O O O O Hf O O Hf Hf Hf Hf Hf O Hf O O Hf Hf O O O O O O O O Hf O O Hf O Hf O O O O O Hf O O Hf O O O O O Hf O O O O Hf O Hf O O O Hf O O O O O O In O In O O Zr Zr In O Zr O O O O Zr In O", "tags": "1110001010101101001111000100110001011100111010110101001111011100011100002121211222111211111221211111222121112222222222212111111221222111211212221111111111111111111111", "positions_angstrom": [[7.453, 0.501, 10.173], [1.314, 7.836, 9.687], [0.222, 8.249, 12.3], [3.056, 2.138, 5.256], [9.836, 2.84, 7.549], [6.588, 8.017, 8.505], [9.471, 8.241, 11.281], [6.633, 6.939, 7.301], [2.813, 8.218, 9.277], [5.746, 5.693, 6.813], [4.526, 2.961, 11.295], [9.728, 3.36, 5.994], [9.532, 9.601, 10.395], [3.081, 2.289, 11.015], [7.892, 8.933, 8.351], [2.435, 10.358, 11.055], [4.562, 0.267, 6.423], [6.863, 2.815, 7.489], [6.906, 6.862, 11.421], [0.891, 1.5, 12.309], [6.009, 2.203, 11.828], [6.384, 7.438, 9.992], [1.737, 2.535, 6.09], [1.404, 1.349, 7.166], [3.181, 6.99, 6.669], [0.482, 6.457, 9.843], [0.522, 5.616, 8.498], [4.098, 9.515, 7.29], [6.241, 0.698, 14.402], [3.514, 9.007, 13.018], [2.936, 9.624, 8.441], [5.341, 8.984, 8.179], [10.031, 4.957, 6.12], [6.779, 2.087, 15.254], [1.696, 6.51, 6.268], [1.754, 1.325, 10.939], [3.748, 8.222, 10.581], [0.184, 7.638, 15.165], [3.284, 7.019, 8.303], [5.412, 4.876, 8.175], [3.772, 9.533, 11.528], [0.777, 1.573, 9.641], [7.398, 5.365, 11.129], [1.871, 3.975, 6.858], [4.395, 4.114, 12.382], [6.883, 3.196, 5.894], [0.883, 5.416, 12.683], [10.492, 2.635, 13.034], [3.531, 8.483, 6.167], [2.146, 6.184, 13.389], [0.426, 2.668, 5.134], [9.629, 6.448, 14.865], [5.512, 3.273, 8.289], [0.095, 1.511, 8.121], [9.522, 6.991, 10.221], [8.013, 7.976, 11.947], [0.973, 5.524, 11.085], [9.979, 5.83, 13.388], [6.562, 4.777, 5.764], [5.163, 10.314, 11.256], [7.162, 0.393, 13.018], [8.559, 10.139, 9.222], [9.449, 0.382, 8.023], [4.343, 6.039, 6.089], [8.344, 2.953, 5.286], [6.526, 0.623, 11.531], [5.216, 3.085, 9.833], [5.883, 6.77, 12.71], [0.892, 5.282, 6.959], [4.426, 1.811, 6.047], [4.299, 2.592, 7.47], [5.72, 2.302, 5.199], [7.379, 1.72, 23.436], [0.115, 2.769, 19.741], [2.126, 0.577, 23.856], [0.206, 8.124, 19.762], [3.878, 1.727, 23.436], [0.322, 3.913, 18.08], [0.513, 9.532, 16.156], [2.123, 5.83, 23.864], [0.375, 2.98, 21.857], [9.126, 8.27, 23.805], [8.957, 1.756, 19.517], [9.885, 2.482, 14.554], [2.07, 5.038, 18.081], [5.63, 0.576, 23.859], [2.201, 4.265, 20.117], [6.394, 9.932, 15.376], [1.717, 0.57, 16.736], [5.491, 0.149, 18.245], [5.594, 3.782, 20.207], [0.373, 5.506, 22.049], [3.873, 6.98, 23.433], [3.764, 2.864, 19.795], [9.126, 9.638, 22.327], [6.318, 6.099, 14.489], [7.419, 3.034, 19.506], [4.724, 0.917, 13.912], [4.911, 2.872, 16.446], [9.092, 6.822, 19.959], [9.123, 5.828, 23.866], [0.375, 1.723, 23.436], [5.627, 9.641, 22.331], [5.665, 9.462, 20.184], [5.625, 5.832, 23.863], [2.175, 9.048, 20.209], [1.14, 3.866, 13.152], [8.126, 7.134, 17.701], [7.378, 0.255, 22.038], [5.625, 3.019, 23.811], [9.127, 3.015, 23.819], [2.125, 9.644, 22.327], [2.122, 8.271, 23.799], [0.375, 8.232, 21.846], [7.376, 6.977, 23.436], [0.375, 0.258, 22.041], [9.125, 4.387, 22.344], [7.385, 2.978, 21.857], [5.622, 8.273, 23.805], [1.774, 1.74, 19.638], [3.876, 8.232, 21.847], [8.115, 7.097, 14.843], [9.284, 5.551, 18.332], [5.614, 7.342, 15.897], [2.669, 5.648, 16.223], [7.483, 8.094, 19.643], [0.618, 6.457, 18.487], [7.38, 8.227, 21.849], [3.875, 5.505, 22.05], [3.237, 2.783, 15.292], [3.879, 0.258, 22.043], [5.626, 4.393, 22.341], [2.128, 3.018, 23.811], [4.105, 0.95, 19.428], [9.113, 9.85, 16.016], [6.209, 2.062, 18.161], [0.374, 6.979, 23.433], [3.746, 3.667, 17.926], [4.224, 7.951, 19.828], [9.124, 0.572, 23.857], [9.151, 9.338, 20.219], [7.378, 5.504, 22.049], [2.123, 4.391, 22.34], [3.878, 2.98, 21.854], [0.595, 9.174, 18.119], [5.865, 6.906, 19.712], [4.081, 9.023, 18.034], [4.486, 0.92, 16.659], [3.307, 6.611, 18.582], [2.283, 0.006, 18.646], [1.255, 10.191, 14.299], [3.017, 0.666, 15.071], [5.126, 4.658, 15.257], [9.046, 4.29, 20.091], [3.739, 7.354, 16.668], [8.481, 3.396, 15.654], [3.243, 4.489, 14.174], [2.564, 8.5, 15.639], [1.732, 8.358, 13.624], [9.569, 5.254, 15.986], [7.11, 9.452, 18.095], [9.309, 2.978, 12.019], [7.976, 3.943, 17.634], [7.61, 8.652, 16.291], [7.482, 3.736, 12.225], [7.605, 4.474, 14.216]]}, "structure_after_r2SCAN": {"cell_angstrom": [10.5, 10.5, 29.0], "elements": "O O O O O Si Si O Si Si Si Si O O O O O O Si O O O Si O Si Si O Si Si O O O O O O Si O O O O Si O O O O Si Si Si O O O Si Si Si O O O O O O O Si O O O Si O O Si Si O O Hf Hf O Hf Hf O Hf O O O O O Hf O O O O Hf O O Hf Hf Hf Hf Hf O Hf O O Hf Hf O O O O O O O O Hf O O Hf O Hf O O O O O Hf O O Hf O O O O O Hf O O O O Hf O Hf O O O Hf O O O O O O In O In O O Zr Zr In O Zr O O O O Zr In O", "tags": "1110001010101101001111000100110001011100111010110101001111011100011100002121211222111211111221211111222121112222222222212111111221222111211212221111111111111111111111", "positions_angstrom": [[7.454, 0.506, 10.12], [1.3, 7.845, 9.67], [0.207, 8.147, 12.24], [3.056, 2.138, 5.256], [9.836, 2.84, 7.549], [6.588, 8.017, 8.505], [9.443, 8.206, 11.252], [6.633, 6.939, 7.301], [2.804, 8.213, 9.27], [5.746, 5.693, 6.813], [4.551, 2.907, 11.282], [9.728, 3.36, 5.994], [9.511, 9.587, 10.399], [3.125, 2.212, 10.967], [7.892, 8.933, 8.351], [2.468, 10.289, 11.008], [4.562, 0.267, 6.423], [6.863, 2.815, 7.489], [6.907, 6.794, 11.367], [0.943, 1.387, 12.264], [6.027, 2.138, 11.801], [6.369, 7.413, 9.97], [1.737, 2.535, 6.09], [1.404, 1.349, 7.166], [3.181, 6.99, 6.669], [0.473, 6.464, 9.823], [0.522, 5.616, 8.498], [4.098, 9.515, 7.29], [6.241, 0.56, 14.312], [3.541, 8.95, 12.984], [2.936, 9.624, 8.441], [5.341, 8.984, 8.179], [10.031, 4.957, 6.12], [6.8, 1.919, 15.167], [1.696, 6.51, 6.268], [1.796, 1.258, 10.892], [3.75, 8.158, 10.559], [0.158, 7.481, 15.037], [3.284, 7.019, 8.303], [5.412, 4.876, 8.175], [3.803, 9.471, 11.496], [0.795, 1.548, 9.627], [7.436, 5.316, 11.032], [1.871, 3.975, 6.858], [4.387, 4.054, 12.364], [6.883, 3.196, 5.894], [0.879, 5.31, 12.59], [10.508, 2.522, 12.924], [3.531, 8.483, 6.167], [2.131, 6.078, 13.299], [0.426, 2.668, 5.134], [9.612, 6.287, 14.742], [5.512, 3.273, 8.289], [0.095, 1.511, 8.121], [9.502, 6.984, 10.164], [7.991, 7.922, 11.914], [0.972, 5.474, 11.005], [9.952, 5.686, 13.26], [6.562, 4.777, 5.764], [5.181, 10.248, 11.173], [7.173, 0.273, 12.941], [8.564, 10.134, 9.21], [9.449, 0.382, 8.023], [4.343, 6.039, 6.089], [8.344, 2.953, 5.286], [6.53, 0.565, 11.476], [5.254, 3.077, 9.833], [5.873, 6.654, 12.631], [0.892, 5.282, 6.959], [4.426, 1.811, 6.047], [4.299, 2.592, 7.47], [5.72, 2.302, 5.199], [7.389, 1.446, 23.26], [0.145, 2.541, 19.556], [2.136, 0.302, 23.68], [0.214, 7.89, 19.594], [3.888, 1.453, 23.26], [0.334, 3.692, 17.895], [0.457, 9.374, 16.025], [2.133, 5.556, 23.688], [0.385, 2.706, 21.681], [9.136, 7.996, 23.629], [8.989, 1.535, 19.3], [9.89, 2.333, 14.421], [2.085, 4.813, 17.919], [5.64, 0.302, 23.683], [2.197, 4.014, 19.94], [6.349, 9.78, 15.276], [1.654, 0.418, 16.597], [5.494, -0.062, 18.064], [5.614, 3.538, 20.041], [0.383, 5.231, 21.873], [3.884, 6.706, 23.258], [3.782, 2.631, 19.627], [9.136, 9.364, 22.151], [6.302, 5.896, 14.372], [7.446, 2.801, 19.333], [4.735, 0.847, 13.825], [4.911, 2.672, 16.298], [9.089, 6.581, 19.796], [9.134, 5.554, 23.691], [0.385, 1.449, 23.261], [5.637, 9.367, 22.155], [5.67, 9.221, 20.01], [5.636, 5.558, 23.687], [2.181, 8.814, 20.036], [1.141, 3.76, 13.042], [8.136, 6.931, 17.536], [7.388, -0.019, 21.863], [5.635, 2.744, 23.635], [9.137, 2.741, 23.643], [2.135, 9.37, 22.151], [2.132, 7.997, 23.624], [0.385, 7.957, 21.671], [7.386, 6.703, 23.26], [0.385, -0.016, 21.865], [9.135, 4.113, 22.168], [7.395, 2.704, 21.682], [5.632, 7.998, 23.63], [1.796, 1.502, 19.463], [3.886, 7.958, 21.672], [8.089, 6.905, 14.712], [9.297, 5.342, 18.174], [5.608, 7.158, 15.762], [2.661, 5.458, 16.053], [7.484, 7.856, 19.469], [0.634, 6.227, 18.337], [7.39, 7.953, 21.673], [3.885, 5.23, 21.875], [3.19, 2.623, 15.185], [3.889, -0.016, 21.867], [5.636, 4.118, 22.165], [2.138, 2.744, 23.635], [4.133, 0.722, 19.277], [9.06, 9.672, 15.863], [6.229, 1.838, 17.981], [0.384, 6.705, 23.257], [3.766, 3.471, 17.778], [4.234, 7.721, 19.659], [9.134, 0.297, 23.681], [9.158, 9.094, 20.035], [7.388, 5.23, 21.874], [2.133, 4.117, 22.164], [3.888, 2.706, 21.678], [0.6, 8.946, 17.956], [5.864, 6.677, 19.512], [4.081, 8.811, 17.867], [4.423, 0.73, 16.531], [3.3, 6.398, 18.412], [2.311, -0.225, 18.459], [1.217, 10.037, 14.182], [2.975, 0.53, 14.934], [5.142, 4.457, 15.175], [9.069, 4.045, 19.927], [3.73, 7.18, 16.518], [8.49, 3.219, 15.534], [3.2, 4.366, 14.134], [2.522, 8.323, 15.532], [1.748, 8.23, 13.521], [9.581, 5.084, 15.848], [7.104, 9.232, 17.944], [9.36, 2.859, 11.864], [7.968, 3.76, 17.491], [7.571, 8.46, 16.141], [7.556, 3.654, 12.079], [7.613, 4.3, 14.093]]}, "run_times": ["melt and quench of 2 cells with the learned potential PET-MAD, 64 runs (166 atoms): 2,356 to 4,833 s each on 4 vCPUs (AMD EPYC, Intel Xeon).", "r²SCAN relaxation, 128 runs (166 atoms): 92 to 1,070 s each on 16 vCPUs (AMD EPYC, Intel Xeon).", "HSE06 single point, 4 runs (166 atoms): 469 to 972 s each on 16 vCPUs (AMD EPYC, Intel Xeon)."]}